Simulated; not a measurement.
{"formula": "RbVF4·2H2O", "space_group": "C2/c", "property": "surface energy and band edges", "of": {"face": "(1 0 0)", "termination": "half a plane of Rb, with H at 0.47 Å beneath it as cut"}, "method": {"name": "r²SCAN+U (U = 1 eV on V) on a slab, with HSE06 for the band edges that are marked so", "program": "dft", "known_error": "Magnets with a gap are untested, and on ten faces of other crystals ionisation energies were on average 0.8 eV too low in r²SCAN and 0.4 eV off in HSE06, and up to 1.7 and 1.1 too low. No slab in those tests had a U."}, "notes": ["The slab was started in the crystal's magnetic order, and no other was tried at the face.", "The moments are sizes, for each element's outermost atoms, however deep those lie. Each is within a sphere whose radius is about 0.4 of its atom's shortest bond, so a change in that bond at the face changes the value by that alone.", "The cut leaves half of one plane on each side, and a face that ends in a whole plane can have very different values.", "The cut breaks 13.9 Rb–F (2.85 to 3.19 Å) and 3.5 Rb–O (3.05 Å) bonds per nm², besides 7.0 H–F (1.59 Å) contacts, for the two new faces together.", "In the slab's middle, the orbitals that have a U started from the crystal's own filling. Near its faces they went on from a thinner slab's, which had started from that too. The free atoms were slightly shaken. The outer ions' other fillings weren't searched, and one may lie lower.", "The slab is bare and stoichiometric. A learned potential (PET-OMat) chose its cut and starting positions, from which r²SCAN+U relaxed it, with its middle held. A reconstruction may have been missed.", "The remaining notes are on the crystal's structure and ground state.", "In our tests on five chlorides and bromides, the gap in r²SCAN with a U was up to 1.5 eV too narrow. We have tested no fluoride, whose gap may be several eV too narrow.", "r²SCAN+U can choose the wrong magnetic order, or give one to a crystal that really has none."], "caution": "Some of these results are doubtful; see the notes after them.", "structure": {"cell": {"a": 11.961, "b": 6.289, "c": 9.123, "beta": 124.83}, "sites": [["Rb", "4e", 0, 0.2208, 0.25], ["V", "4c", 0.25, 0.25, 0], ["O", "8f", 0.1291, 0.3667, 0.7402], ["H", "8f", 0.0483, 0.2819, 0.6523], ["H", "8f", 0.177, 0.4063, 0.6846], ["F", "8f", 0.0905, 0.1613, 0.9846], ["F", "8f", 0.2388, 0.4733, 0.5787]], "relaxed_in": "r²SCAN+U (U = 1 eV on V)", "starting_structure": "a measured one from the Crystallography Open Database", "slab": {"atoms": 120, "thickness_A": 24.5, "surface_cell": {"a": 6.29, "b": 9.12, "gamma": 90.0}}}, "values": {"surface_energy_J_per_m2": 0.29, "ionisation_energy_eV": 4.62, "electron_affinity_eV": 2.64, "ionisation_energy_hse06_eV": 5.62, "electron_affinity_hse06_eV": 1.89, "gap_at_face_eV": 1.99, "tensile_surface_stress_averaged_over_directions_N_per_m": 0.4, "outer_atoms_move_out_from_slab_middle_A": {"Rb": -0.49}, "moment_within_spheres_of_topmost_atoms_μB": {"V": 1.51}, "their_moment_within_spheres_in_the_crystal_μB": {"V": 1.52}}, "ground_state": {"method": "r²SCAN+U", "program": "dft", "energy_above_hull_meV_per_atom": 0, "magnetic_order": "ferromagnetic", "kind_of_order_is_decided_in_this_method": false}, "notes_on_the_results": {"notes": ["Relaxing moves H atoms by up to 1.3 Å, so the values are of a face that has rearranged, and may no longer end as it was cut.", "In HSE06 the crystal and the slab may have their open shells in different states, so its band edges are less sure.", "The remaining notes are on the crystal's structure and ground state.", "The magnetic order is undecided, since the lowest states are too close to rank with confidence."]}, "run_times": {"this_property": ["The learned potential PET-OMat, first guess at the structure, which DFT may not use (24 atoms): 17 s on 4 vCPUs (AMD EPYC).", "The learned potential PET-OMat, screening and relaxations of candidate slabs, 4 runs: from 2.4 min (at most 96 atoms, 1 face) to 10 min (at most 96 atoms, 12 faces) on 16 vCPUs, summing to 20 min.", "r²SCAN+U relaxation in a fixed cell, 9 runs (spin-polarised): from 27 s (24 atoms, 45 k-points, 5 steps) to 2.9 min (120 atoms, 6 k-points, cell with vacuum, 7 steps) on 16 vCPUs (AMD EPYC), summing to 12 min.", "r²SCAN+U single point, 12 runs (spin-polarised): from 12 s (24 atoms, 60 k-points) to 2.4 min (120 atoms, 12 k-points, cell with vacuum) on 16 vCPUs, summing to 9.6 min.", "r²SCAN+U single point with band energies, 3 runs (spin-polarised, cell with vacuum): from 1.9 min (72 atoms, 9 k-points, bands at 20 k-points) to 3.9 min (120 atoms, 12 k-points, bands at 17 k-points) on 16 vCPUs (AMD EPYC), summing to 9.0 min.", "r²SCAN+U single point with band energies (24 atoms, 30 k-points, bands at 1 k-point, spin-polarised): 16 s on 4 vCPUs (AMD EPYC).", "HSE06 single point with band energies (24 atoms, 30 k-points, bands at 2 k-points, spin-polarised): 57 s on 16 vCPUs (AMD EPYC).", "HSE06 single point, 3 runs (4 k-points, spin-polarised, cell with vacuum): from 32 min (48 atoms) to 98 min (72 atoms) on 16 vCPUs (AMD EPYC), summing to 3.6 h.", "Together these used 71 vCPU-hours.", "These runs were for 3 cuts of its faces together."]}}